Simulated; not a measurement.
{"formula": "Al2B24C", "space_group": "Pnn2", "property": "vacancy", "of": {"defect": "Al vacancy", "site": ["Al", "2b", 0, 0.5, 0.3148], "charge": 0}, "method": {"name": "r²SCAN supercell, relaxed in a fixed cell", "program": "dft", "known_error": "In 25 pure metals the vacancy's energy was 0.3 eV from the measured one on average and up to 1.1 eV off; no alloy or metallic compound was checked, and of magnetic compounds only two oxides, whose O vacancies were 0.3 and 0.9 eV too high."}, "notes": ["It is in a supercell of 108 atoms that repeats every 10.2 Å.", "Its cell was run without spin, so no moment was looked for.", "An element's sites are numbered in the order in which the structure lists them."], "caution": "Some of these results are doubtful; see the notes after them.", "values": {"formation_energy_with_its_atom_put_in_its_element_eV": -4.87, "the_same_with_no_atom_moved_eV": -4.01, "element_as": "fcc Al (space group Fm-3m)", "change_of_net_moment_muB": null}, "structure": {"cell": {"a": 8.886, "b": 8.892, "c": 5.09}, "sites": [["Al", "2a", 0, 0, 0], ["Al", "2b", 0, 0.5, 0.3148], ["B", "4c", 0.0813, 0.2381, 0.9747], ["B", "4c", 0.0818, 0.3286, 0.6552], ["B", "4c", 0.0872, 0.779, 0.1459], ["B", "4c", 0.0927, 0.6942, 0.4731], ["B", "4c", 0.12, 0.1326, 0.6813], ["B", "4c", 0.1252, 0.887, 0.4396], ["B", "4c", 0.1749, 0.4233, 0.9601], ["B", "4c", 0.1886, 0.5981, 0.1436], ["B", "4c", 0.2287, 0.0953, 0.9736], ["B", "4c", 0.2312, 0.9263, 0.1452], ["B", "4c", 0.2416, 0.2553, 0.4727], ["B", "4c", 0.249, 0.7659, 0.6455], ["C", "2a", 0, 0, 0.5724]], "relaxed_in": "r²SCAN", "starting_structure": "a guess, made by putting other elements into another crystal's structure, and relaxing or resizing it with learned potentials"}, "ground_state": {"method": "r²SCAN", "program": "dft", "energy_above_hull_meV_per_atom": 57, "magnetic_order": "none"}, "notes_on_the_results": {"notes": ["Another defect let the crystal relax to a form that is 3 meV per atom lower, so the crystal may be unstable, though in a metal so small a gain may come from the sampling of k-points.", "Of the sites that DFT relaxed, the cheapest is Al2. Since its energy is below zero, the perfect crystal would give up some Al to the element.", "Relaxing moves the nearest atoms: 8 B by up to 0.16 Å inwards.", "A learned potential (PET-OMat) gave DFT its first guesses, and found no other low minimum by pushing the atoms around this vacancy. Also relaxed: Al1, 0.58 eV higher (its largest move is Al's 0.16 Å). That comparison is only on the relaxation's coarser k-points.", "The remaining notes are on the crystal's structure and ground state.", "The crystal's relaxation began in space group Pc with 54 atoms in the primitive cell, and ended within 0.03 Å of the higher symmetry of space group Pnn2.", "The ground state's Fermi level lies about 0.7 eV above a gap of about 2.3 eV, with 4 electrons between them for every 54 atoms."]}, "run_times": {"this_property": ["The learned potential PET-OMat, relaxations of a supercell with a vacancy (107 atoms, 2 defect positions): 63 s on 16 vCPUs (Intel Xeon).", "r²SCAN relaxation in a fixed cell, 3 runs (3×3×3 k-mesh): from 67 s to 75 s (both of those: 107 atoms, 6 steps) on 16 vCPUs (Intel Xeon), summing to 3.5 min.", "r²SCAN single point, 5 runs: from 18 s (54 atoms, 54 k-points) to 5.5 min (107 atoms, 192 k-points) on 16 vCPUs (Intel Xeon), summing to 9.8 min.", "Together these used 3.8 vCPU-hours.", "Its runs, timed or not, include those on the perfect crystal, but not any shared ones behind its element's energy."]}}